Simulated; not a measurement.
{"formula": "InSn2Sb", "space_group": "I-42d", "property": "surface energy and work function", "of": {"face": "(0 0 1)", "terminations": ["half a plane of Sn, with InSb at 1.64 Å beneath it as cut", "half a plane of Sn, with InSb at 1.64 Å beneath it as cut"]}, "method": {"name": "r²SCAN+rVV10 on a slab", "program": "dft", "known_error": "In our r²SCAN tests, work functions were 0.2 eV too low on average and up to 0.7 (37 faces of 16 crystals), and five elements' mean surface energies within 21% of measurement; compounds' are untested."}, "notes": ["The surface stress is rough: in our test on one face of a metal, it went from 0.8 to 1.9 N/m with the mesh and the thickness.", "The cut leaves half of one plane on each side, and a face that ends in a whole plane can have very different values.", "The cut breaks 4.7 In–Sn (2.81 Å) and 4.7 Sn–Sb (2.87 Å) bonds per nm², for the two new faces together.", "The slab's two sides end in the same planes, but their atoms may lie differently, so its energy and stress are their means, and any pair of numbers has one for each.", "The slab is bare and stoichiometric. A learned potential (PET-OMat) chose its cut and starting positions, from which r²SCAN+rVV10 relaxed it. A reconstruction may have been missed, and no other thickness was tried.", "The values leave out spin–orbit coupling."], "caution": "Some of these results are doubtful; see the notes after them.", "structure": {"cell": {"a": 6.555, "c": 13.112}, "sites": [["In", "4a", 0, 0, 0], ["Sn", "8d", 0.2428, 0.25, 0.125], ["Sb", "4b", 0, 0, 0.5]], "relaxed_in": "r²SCAN+rVV10", "starting_structure": "a calculated one from the Alexandria database", "slab": {"atoms": 32, "thickness_A": 13.1, "surface_cell": {"a": 6.56, "b": 13.11, "gamma": 90.0}}}, "values": {"mean_surface_energy_J_per_m2": 0.63, "work_function_eV": null, "mean_tensile_surface_stress_averaged_over_directions_N_per_m": 0.8, "outer_atoms_move_out_from_slab_middle_A": [{"Sn": {"least": -0.89, "greatest": 0.23}}, {"Sn": {"least": -0.91, "greatest": 0.1}}]}, "ground_state": {"method": "r²SCAN+rVV10", "program": "dft", "energy_above_hull_meV_per_atom": 114, "magnetic_order": "none"}, "notes_on_the_results": {"notes": ["The crystal has next to no gap, but the slab has one of 0.31 eV, and its Fermi level is taken at the middle of that. So its levels are unreliable, and aren't given as values.", "Relaxing forms new Sn–Sn bonds of 2.91 Å.", "It moves Sn atoms by up to 1.5 Å, so the values are of a face that has rearranged, and may no longer end as it was cut.", "Another cut of this face gives 0.58 J/m², as the mean of its two sides.", "The remaining notes are on the crystal's structure and ground state.", "The ground state's bands, in r²SCAN+rVV10, touch or overlap only slightly, and that functional can close a real gap."]}, "run_times": {"this_property": ["The learned potential PET-OMat, first guess at the structure, which DFT may not use (8 atoms): 9 s on 4 vCPUs (AMD EPYC).", "The learned potential PET-OMat, screening and relaxations of candidate slabs, 3 runs (at most 112 atoms): from 72 s (1 face) to 6.5 min (13 faces) on 16 vCPUs, summing to 9.1 min.", "r²SCAN+rVV10 relaxation in a fixed cell, 3 runs (cell with vacuum): from 67 s (24 atoms, 20 k-points, 8 steps) to 2.2 min (48 atoms, 18 k-points, 7 steps) on 16 vCPUs, summing to 4.5 min.", "r²SCAN+rVV10 relaxation in a fixed cell (32 atoms, 18 k-points, cell with vacuum, 8 steps): 7 s on one H100 GPU.", "r²SCAN+rVV10 single point (24 atoms, 42 k-points, cell with vacuum): 4 s on one H100 GPU.", "r²SCAN+rVV10 single point, 6 runs: from 17 s (8 atoms, 810 k-points) to 2.3 min (48 atoms, 36 k-points, cell with vacuum) on 16 vCPUs, summing to 8.6 min.", "r²SCAN+rVV10 single point (16 atoms, 81 k-points, cell with vacuum): 8.0 min on 4 vCPUs (Intel Xeon Platinum 8259CL).", "r²SCAN+rVV10 single point with band energies, 2 runs (cell with vacuum): 59 s (16 atoms, 81 k-points, bands at 20 k-points) and 97 s (32 atoms, 45 k-points, bands at 17 k-points) on 16 vCPUs (AMD EPYC).", "Together these used 7.2 vCPU-hours and 11 s of an H100.", "These runs were for 4 cuts of its faces together."]}}